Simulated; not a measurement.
{"formula": "Hf4VFe5", "space_group": "P4/mmm", "property": "Bader charges", "method": {"name": "r²SCAN, with Bader's analysis of the density", "program": "our DFT code", "known_error": "In our tests on over 100 crystals, our DFT code's and VASP's mean charges of an element differed by 0.01 e in the median, and by about 0.3 e at most, in perchlorates, where our DFT code's match a calculation with all the electrons."}, "notes": ["Sites are numbered by element in the order of the structure's list, and are given only where an element's atoms differ by 0.05 e or more.", "A Bader charge is not an oxidation state: in a salt it's usually smaller, and in an alloy it also counts how the atoms share the space.", "Our own script averages the atoms' charges, and gives any maximum of the density on a bond between two like atoms of a non-metal or metalloid to those atoms.", "Electrons between the atoms, as in an electride, count as an atom's unless the density has a maximum there.", "The values leave out spin–orbit coupling.", "The remaining notes are on the crystal's structure and ground state.", "r²SCAN puts the magnetic metals Cr, Fe and Co too low in energy beside many of their compounds, so one that has been made can seem unstable, most of all where that element is among its competing phases.", "r²SCAN can give a metal moments that are too large, or that the real one lacks, and can choose the wrong order."], "values": {"mean_charges_e": {"Hf": 1.27, "V": 0.77, "Fe": -1.17}, "charges_of_unlike_sites_e": {"Hf1": 1.23, "Hf2": 1.3, "Fe1": -1.35, "Fe2": -0.93, "Fe3": -1.31}, "mean_basin_volumes_Å3": {"Hf": 13.9, "V": 11.6, "Fe": 16.8}}, "structure": {"cell": {"a": 3.103, "c": 15.683}, "sites": [["Hf", "2g", 0, 0, 0.1985], ["Hf", "2g", 0, 0, 0.3994], ["V", "1a", 0, 0, 0], ["Fe", "1d", 0.5, 0.5, 0.5], ["Fe", "2h", 0.5, 0.5, 0.0883], ["Fe", "2h", 0.5, 0.5, 0.2987]], "relaxed_in": "r²SCAN", "starting_structure": "a guess, made by putting other elements into a known structure and scaling its cell"}, "ground_state": {"method": "r²SCAN", "program": "our DFT code", "energy_above_hull_meV_per_atom": 110, "magnetic_order": "ferrimagnetic"}, "run_times": {"this_property": ["Our DFT code, r²SCAN single point with Bader charges (10 atoms, 576 k-points, spin-polarised): 4.3 min on 4 vCPUs (Intel Xeon)."]}}